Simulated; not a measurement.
{"formula": "Y8Ir", "space_group": "P-62m", "property": "magnetic ground state among collinear orders", "method": {"name": "r²SCAN", "program": "dft", "known_error": "On metals with no moment on V to Ni or in an f shell in our tests, it told rightly whether a magnet has a net moment or is an antiferromagnet in 4 of 7, gave moments to 7 of 18 that have no magnetic order, and made weak magnets' moments several times too large. Its competing phases and elements may have used any of our builds. Put on one zero, their energies agreed within 0.13 meV per atom in nine of ten, but about one magnetic run in fifty ended in another state."}, "notes": ["The moments are spins alone, and a site's is that within a sphere whose radius is about 0.4 of its atom's shortest bond.", "A label such as Y1 counts that element's sites, in the structure's order.", "The values with spin–orbit coupling rest on a further run, with no atom moved and the spins started along c. All the others leave it out.", "The polarisation is averaged over about 0.1 eV."], "caution": "Some of these results are doubtful; see the notes after them.", "structure": {"cell": {"a": 9.183, "c": 3.732}, "sites": [["Y", "2c", "1/3", "2/3", 0], ["Y", "3f", 0.2351, 0, 0], ["Y", "3g", 0.6133, 0, 0.5], ["Ir", "1b", 0, 0, 0.5]], "relaxed_in": "r²SCAN", "starting_structure": "a calculated one from the Open Quantum Materials Database"}, "values": {"magnetic_order": "ferromagnetic", "kind_of_order_is_decided_in_this_method": false, "net_moment_μB_per_formula_unit": 1.98, "magnetisation_T": 0.084, "site_moments_μB": {"Y1": 0.14, "Y2": 0.08, "Y3": 0.13}, "spin_polarisation_at_fermi_level_percent": 12, "with_spin_orbit": {"net_spin_moment_μB_per_formula_unit": 1.71}, "without_it_on_the_same_k_points": {"net_spin_moment_μB_per_formula_unit": 1.94}, "list_of_orders": [{"order": "parallel spins", "energy_meV_per_magnetic_atom": 0}, {"order": "no moments", "energy_meV_per_magnetic_atom": 4.0}]}, "ground_state": {"method": "r²SCAN", "program": "dft", "energy_above_hull_meV_per_atom": 64}, "notes_on_the_results": {"notes": ["By their coarse meshes of k-points, the list's energies can be several meV off.", "The magnetic order is undecided, since the lowest states are too close to rank with confidence. One of them has no moments, and the values are for another. DFT often gives a metal weak moments that the real one lacks, so this one's may not be real.", "This is the lowest state found from nine collinear starts. The list's distances and energies, per Y, are from rougher runs with fewer k-points, on the structure relaxed from parallel spins. With the two compared states relaxed and with the full k-points, the best other state lies 1.8 meV per Y higher."]}}